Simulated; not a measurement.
{"formula": "Sr2Pd3Ag", "space_group": "R-3m", "property": "optical response and colour of a metal", "method": {"name": "r²SCAN", "program": "dft", "known_error": "In our tests on 21 metals, its reflectance near 633 nm missed the measured one by 4 percentage points in the median, but by 19 to 28 in copper, TiN and AuAl₂, and in an earlier test by 38 in VN."}, "notes": ["The spectrum is that of independent particles, without local fields or spin–orbit coupling. The free electrons' damping isn't calculated, but taken as 0.1 eV. The transitions between bands are smeared by 0.1 eV, and their lifetimes, which would smooth peaks and dips, are left out.", "A reflectance is a flat surface's at normal incidence, and the colour is that of its mirror reflection in daylight. They and ε are means over polarisations. The film is free-standing and has that mean ε, and the sunlight is AM1.5G. The sphere is far smaller than the wavelength, and a value for a range is a mean over photon energy. The dip is the lowest clear local minimum from 390 to 750 nm, and its place is only rough.", "The lowest plasmon is taken as the first energy at which ε₁ rises through zero with an ε₂ under 2, or under 5 if that zero is sharp. The strongest peak of energy loss can lie far higher."], "values": {"unscreened_plasma_energy_of_free_electrons_eV": 3.95, "least_unscreened_plasma_energy_over_polarisations_eV": 3.81, "polarisation_of_plasmon_and_onset": "none, as they are those of the mean ε", "lowest_plasmon_eV": 7.4, "interband_onset_eV": null, "reflectance_percent": {"450 nm": 48, "550 nm": 55, "633 nm": 53, "650 nm": 52}, "permittivity_at_633_nm": {"ε1": -0.72, "ε2": 19}, "dip_in_reflectance": {"wavelength_nm": 740, "reflectance_percent": 50}, "interband_ε2": {"0.5 eV": 29, "0.75 eV": 24, "1 eV": 29, "1.25 eV": 24, "1.5 eV": 17, "2 eV": 18, "3 eV": 10, "5 eV": 4.9}, "plasmonic_quality_−ε1/ε2_at_633_nm": 0.04, "colour_CIELAB": {"L*": 79, "a*": -4, "b*": 6, "C*": 7}, "sunlight_absorbed_by_an_opaque_piece_percent": 45, "daylight_through_a_10_nm_film_percent": 27, "width_of_hyperbolic_range_eV": 0.0, "absorption_of_a_small_sphere_in_water_um2_per_um3": {"400 to 700 nm": 20, "700 to 1350 nm": 6.9}, "mean_interband_ε2_from_800_to_2500_nm": 24}, "structure": {"cell": {"a": 5.684, "c": 13.494}, "sites": [["Sr", "6c", 0, 0, 0.3755], ["Pd", "9d", 0.5, 0, 0.5], ["Ag", "3a", 0, 0, 0]], "relaxed_in": "r²SCAN", "starting_structure": "a guess, made by putting other elements into another crystal's structure, and relaxing or resizing it with learned potentials"}, "ground_state": {"method": "r²SCAN", "program": "dft", "energy_above_hull_meV_per_atom": 1, "magnetic_order": "none"}, "notes_on_the_results": {"notes": ["The free electrons' plasma energy is 3.95 eV (3.8 across c and 4.2 along c). The mean ε₁ first rises through zero at 0.86 eV, but with an ε₂ of 28 that is too damped to count as a plasmon. The lowest zero that is sharp, or has little loss, is the plasmon at 7.40 eV. By axis, the lowest plasmons are: 7.30 eV (a zero at 0.79 eV is too damped) across c and 7.65 eV (a zero at 1.45 eV is too damped) along c.", "Up to 8 eV, the mean ε₂ of the transitions between bands has a local peak of 29 at 1.0 eV. It is already over 1 at 0.3 eV, the lowest energy that is looked at, so no onset is given. A clear window, in which it stays under 1 just above the plasmon, is looked for only where the plasmon lies under 5 eV.", "At 633 nm, by axis, ε is −3.8 + 21i across c and 5.4 + 14i along c. Depending on the polarisation, it reflects 58% across c and 44% along c, a contrast of 14 points.", "The absorption of a small sphere of it in water has no strong, clear peak between 0.5 and 5 eV, but rises to 93 μm² per μm³ by 5 eV. The sphere's plasmon needs ε₁ near −3.5 and a small ε₂.", "From 1.80 eV to 2.30 eV, ε₁ is negative for one polarisation and positive for another, and that is the widest of several such stretches. But to count as hyperbolic it has to be larger in size than ε₂ in both, and no such range is 0.05 eV wide. Within that stretch it comes nearest at 2.09 eV, where ε is −5.7 + 18i across c and 5.4 + 17i along c."]}, "run_times": {"this_property": ["r²SCAN single point with independent-particle optics (6 atoms, 8×8×8 k-mesh, 62 empty bands, k·p interpolation between the k-points): 5.8 min on 4 vCPUs (AMD EPYC)."]}}